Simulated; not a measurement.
{"formula": "TiFeZn4", "space_group": "F-43m", "property": "magnetic ground state among collinear orders", "method": {"name": "r²SCAN", "program": "dft", "known_error": "On metals of V to Ni other than oxides and halides in our tests, it told rightly whether a magnet has a net moment or is an antiferromagnet in 82 of 96, made strong magnets' net moments 14% too large on average, and gave moments to 13 of 22 that have no magnetic order. Its competing phases and elements may have used any of our builds. Put on one zero, their energies agreed within 0.13 meV per atom in nine of ten, but about one magnetic run in fifty ended in another state."}, "notes": ["The moments are spins alone, and a site's is that within a sphere whose radius is about 0.4 of its atom's shortest bond.", "The polarisation is averaged over about 0.1 eV.", "Moments that are too large can reverse the polarisation's sign, as they do in iron.", "r²SCAN puts the magnetic metals Cr, Fe and Co too low in energy beside many of their compounds, so one that has been made can seem unstable, most of all where that element is among its competing phases.", "In our tests r²SCAN made most magnetic metals' net moments too large, a few by over half. A weak moment can be several times too large, and even a large one may not be real."], "caution": "Some of these results are doubtful; see the notes after them.", "values": {"magnetic_order": "ferrimagnetic", "kind_of_order_is_decided_in_this_method": true, "net_moment_μB_per_formula_unit": 0.5, "magnetisation_T": 0.07, "site_moments_μB": {"Ti": -1.37, "Fe": 2.82, "Zn": -0.05}, "spin_polarisation_at_fermi_level_percent": 18, "list_of_orders": [{"order": "the ground state's order (spins opposed in all of the Fe–Ti pairs at 3.01 Å and none of the Fe–Fe pairs at 4.91 Å)", "energy_meV_per_magnetic_atom": 0}, {"order": "spins opposed in 3/4 of the Fe–Ti pairs at 3.01 Å and half of the Fe–Fe pairs at 4.91 Å (0.6 μB on Ti)", "energy_meV_per_magnetic_atom": 54}, {"order": "spins opposed in 2/3 of the Fe–Fe pairs at 4.91 Å (no moment on Ti)", "energy_meV_per_magnetic_atom": 74}]}, "structure": {"cell": {"a": 6.945}, "sites": [["Ti", "4a", 0, 0, 0], ["Fe", "4c", 0.25, 0.25, 0.25], ["Zn", "16e", 0.6246, 0.6246, 0.6246]], "relaxed_in": "r²SCAN", "starting_structure": "a calculated one from the Alexandria database"}, "ground_state": {"method": "r²SCAN", "program": "dft", "energy_above_hull_meV_per_atom": 77}, "notes_on_the_results": {"notes": ["By their coarse meshes of k-points, the list's energies can be several meV off.", "Spins are opposed in all of the Fe–Ti pairs at 3.01 Å.", "This is the lowest state found from eight collinear starts. The list's distances and energies, per Ti or Fe atom, are from rougher runs with fewer k-points, on the structure relaxed from parallel spins. Some spins of a parallel start turned over by themselves, so there is no relaxed parallel state to compare with. The list leaves out the state without moments, which lies at +383."]}}